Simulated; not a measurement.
{"material": "amorphous SiO₂/largely crystalline HfO₂ with an oxide layer of 75% Ta and 25% Ce", "family": "dipole layers between amorphous silica and largely crystalline hafnia", "design": {"dopant": "Ce", "codopant": "Ta", "share": 75}, "added_cations_1e14_per_cm2": {"Ce": 1.81, "Ta": 5.44}, "method": "Learned potentials made this structure. NEP89 quenched the two films, and PET-MAD relaxed them, and then, with every mass set to 25 u, melted the middle of the stack at 5000 K, held it at 3200 K for 4.5 ps, cooled it to 1400 K in 9 ps and then to 100 K, and relaxed it. r²SCAN at 500 eV (PAW, Γ point, dipole correction) then relaxed it for up to 12 steps, towards 0.12 eV/Å. Atoms tagged 0 stayed where the potentials put them, and those tagged 2 moved as one body. The undoped stacks' and crystalline oxides' values were calculated beforehand in the DFT code, with the same PAW files. A threshold shift is the vacuum step of a blank, which is the same stack with a layer of HfO₂, less this stack's.", "check_against_measurements": "This method missed its check: for six elements, differences between mean shifts were 0.32 V off, where 0.25 was allowed and predicting no change gives 0.44. That supports a large change's direction, and not its size. The other quantities are unchecked. No measured shift was compared for Ce.", "limits": "There is no silicon channel, gate metal or fixed charge, and the layer was put at the interface by hand. The potentials have no explicit long-range electrostatics. PET-MAD's energies favour large dipoles more than r²SCAN's do, so it probably exaggerates differences between layers. The slab's free faces can set its gap. The melt's height is fixed by an assumed volume for each oxide, which the added thickness mostly repeats.", "note": "This is one small glass. Its step scatters from glass to glass by 0.6 to 1.2 V, depending on the layer, so only the mean of many is a prediction. A state's shares are as the DFT code divides it among the atoms, and another division would give other shares.", "zero_of_the_shifts": "The blank only adds HfO₂ to HfO₂, which should shift nothing, yet its vacuum step lies 0.26 ± 0.05 V from that of the stack with no layer, for an unknown cause. So the zero of these shifts is unsure by about that much, and those from the blank were mostly more negative than the measured ones.", "threshold_shift_of_all_cells_V": {"mean": -0.377, "standard_error": 0.063, "cells": 125, "mean_from_the_stack_with_no_layer": -0.113}, "r2SCAN": {"vacuum_step_hafnia_less_silica_eV": -1.585, "slab_gap_eV": 1.662, "highest_filled_state_shares": {"O": 0.94, "Si": 0.0, "Hf": 0.04, "Ce": 0.0, "Ta": 0.01}, "lowest_empty_state_shares": {"O": 0.04, "Si": 0.0, "Hf": 0.0, "Ce": 0.96, "Ta": 0.0}, "threshold_shift_V": -0.192, "largest_force_left_eV_per_angstrom": 0.179, "dopants": {"Ce": {"effective_coordination_number": 4.99, "oxygen_bond_angstrom": 2.239, "share_of_its_oxygens_on_Si": 0.27, "share_of_its_oxygens_on_Hf": 0.36}, "Ta": {"effective_coordination_number": 5.52, "oxygen_bond_angstrom": 1.97, "share_of_its_oxygens_on_Si": 0.31, "share_of_its_oxygens_on_Hf": 0.59}}, "Si_O_Si_bridges": 40, "oxygens_on_one_Si": 16, "O_O_bonds": 0}, "structure_from_the_learned_potentials": {"cell_angstrom": [10.5, 10.5, 30.0], "elements": "O O Si O Si Si Si O O O O Si O O O O O O O Si O Si O Si O Si Si O O Si O Si O O O O O Si O O Si O Si Si O O Si O O O O Si Si O O O Si O Si O O O O O O O O Si O Si Si O O O O O Hf O O Hf Hf Hf O O Hf O O O O O Hf O O Hf Hf Hf Hf O O O O O Hf O Hf O O O Hf O O O O O O O Hf Hf Hf Hf Hf O Hf Hf O O O O O O Hf O O Hf O O O Hf O O Hf O O O O O O O Ce O Ta O O O O O O O Ta Ta O O O O Ta O O O Ta Ta Ce", "tags": "101011100100100101101010100100100100001110111010000001001110011101100010112121111111211222211212121111211221211222221111112121111111211112211111111111111111111111111111111", "positions_angstrom": [[3.705, 1.405, 10.103], [4.858, 1.587, 7.685], [4.956, 6.847, 9.592], [4.294, 5.002, 6.763], [0.628, 3.885, 11.154], [3.098, 2.189, 11.404], [3.238, 8.059, 18.701], [9.667, 4.363, 6.167], [8.791, 8.791, 8.311], [1.075, 7.761, 12.331], [9.619, 6.216, 7.831], [8.195, 3.984, 6.788], [4.486, 7.332, 14.853], [8.882, 0.385, 5.216], [7.023, 5.058, 6.432], [9.937, 3.35, 10.229], [2.601, 3.229, 5.951], [4.103, 3.353, 11.993], [7.563, 2.158, 10.498], [2.325, 1.642, 6.052], [1.875, 6.748, 15.197], [7.65, 1.052, 6.062], [6.179, 9.348, 15.337], [9.894, 7.629, 8.567], [5.424, 8.89, 12.863], [5.708, 5.776, 7.02], [1.197, 8.036, 6.291], [1.028, 5.435, 10.87], [0.794, 8.129, 7.889], [0.125, 5.529, 6.737], [5.568, 8.185, 10.275], [8.999, 10.402, 8.316], [2.305, 1.253, 7.655], [4.693, 10.451, 17.577], [0.942, 1.291, 5.309], [7.701, 0.554, 7.614], [5.988, 5.991, 8.607], [3.509, 1.893, 8.562], [7.227, 10.02, 11.269], [7.253, 7.325, 11.906], [4.353, 4.992, 12.162], [0.524, 9.231, 5.439], [6.395, 8.663, 11.584], [4.914, 8.823, 14.405], [3.355, 5.514, 13.339], [8.339, 3.732, 8.385], [3.357, 6.139, 14.88], [3.242, 3.494, 8.571], [4.696, 9.592, 7.128], [5.389, 7.23, 6.358], [7.774, 2.646, 6.009], [4.857, 0.524, 6.427], [4.173, 8.086, 7.036], [7.832, 4.738, 10.859], [3.883, 7.493, 8.529], [3.593, 0.827, 5.443], [8.356, 3.491, 9.974], [7.282, 8.486, 18.616], [0.222, 6.729, 11.423], [1.544, 5.079, 7.397], [6.196, 0.616, 5.528], [0.909, 9.995, 14.748], [1.838, 2.922, 10.777], [10.037, 7.459, 10.159], [0.556, 6.672, 5.67], [9.243, 0.352, 9.846], [5.829, 4.97, 12.816], [10.387, 0.167, 5.796], [2.803, 8.039, 6.175], [2.924, 4.26, 7.166], [8.261, 0.783, 11.079], [10.269, 0.291, 7.406], [5.148, 2.824, 21.489], [8.631, 1.284, 21.958], [6.2, 4.599, 22.96], [9.819, 6.222, 15.903], [1.925, 6.346, 23.937], [7.641, 6.356, 20.162], [3.736, 5.066, 16.044], [8.832, 4.621, 19.813], [6.634, 9.958, 17.417], [10.299, 10.319, 16.81], [9.306, 1.005, 15.152], [8.024, 9.919, 20.57], [9.61, 1.097, 23.715], [9.872, 6.464, 18.765], [4.73, 7.841, 18.154], [6.198, 1.099, 22.968], [8.396, 2.847, 24.062], [3.255, 8.097, 23.899], [7.088, 6.351, 22.342], [6.65, 1.003, 13.589], [1.263, 4.733, 17.194], [1.925, 9.843, 23.941], [4.191, 8.02, 22.089], [7.089, 2.848, 22.343], [1.702, 2.823, 20.297], [8.394, 6.341, 24.058], [8.543, 7.96, 21.961], [0.085, 3.843, 20.011], [7.286, 1.002, 18.562], [0.347, 8.282, 20.635], [9.612, 4.597, 23.702], [2.646, 9.928, 22.072], [6.286, 6.641, 18.564], [3.251, 1.095, 23.888], [0.174, 2.839, 22.999], [2.418, 6.745, 18.18], [7.089, 9.849, 22.346], [8.569, 4.666, 21.932], [2.862, 6.333, 22.177], [8.394, 9.843, 24.068], [0.173, 6.344, 23.002], [0.172, 9.843, 23.01], [6.198, 8.099, 22.969], [0.885, 4.592, 24.775], [4.134, 4.657, 21.977], [4.244, 1.087, 22.077], [6.606, 2.827, 17.778], [8.99, 8.192, 19.905], [9.636, 2.609, 13.819], [8.186, 4.163, 17.95], [9.61, 8.097, 23.711], [0.624, 2.868, 16.697], [3.253, 4.599, 23.887], [8.402, 9.669, 16.413], [1.068, 2.28, 14.792], [2.684, 2.788, 22.074], [8.748, 9.043, 13.726], [5.226, 6.358, 21.319], [3.45, 4.48, 18.0], [5.159, 9.847, 21.501], [0.885, 1.097, 24.784], [8.974, 1.06, 19.838], [7.677, 6.259, 14.403], [2.405, 9.495, 18.452], [9.997, 1.658, 17.824], [1.924, 2.844, 23.935], [0.884, 8.091, 24.782], [7.265, 6.382, 16.941], [1.524, 9.744, 20.372], [5.395, 4.837, 18.491], [9.835, 9.833, 18.795], [3.118, 4.381, 20.076], [3.193, 8.205, 20.306], [9.053, 1.158, 12.452], [7.736, 2.908, 20.194], [4.35, 5.859, 10.768], [5.738, 2.68, 14.417], [0.275, 3.702, 12.694], [7.863, 10.386, 14.586], [3.634, 9.799, 14.561], [1.866, 0.86, 16.707], [3.166, 1.066, 19.988], [2.68, 1.188, 12.622], [0.451, 8.384, 16.792], [9.54, 3.662, 15.712], [3.817, 1.953, 15.06], [7.697, 5.623, 12.572], [2.418, 0.788, 14.479], [2.128, 2.763, 18.275], [6.524, 3.959, 15.999], [8.018, 3.838, 13.682], [6.632, 1.444, 16.208], [0.57, 6.553, 17.303], [9.605, 6.227, 12.522], [4.513, 2.567, 17.866], [0.536, 1.059, 20.448], [3.294, 1.006, 18.052], [8.12, 5.117, 15.814], [0.181, 7.934, 14.254]]}, "structure_after_r2SCAN": {"cell_angstrom": [10.5, 10.5, 30.0], "elements": "O O Si O Si Si Si O O O O Si O O O O O O O Si O Si O Si O Si Si O O Si O Si O O O O O Si O O Si O Si Si O O Si O O O O Si Si O O O Si O Si O O O O O O O O Si O Si Si O O O O O Hf O O Hf Hf Hf O O Hf O O O O O Hf O O Hf Hf Hf Hf O O O O O Hf O Hf O O O Hf O O O O O O O Hf Hf Hf Hf Hf O Hf Hf O O O O O O Hf O O Hf O O O Hf O O Hf O O O O O O O Ce O Ta O O O O O O O Ta Ta O O O O Ta O O O Ta Ta Ce", "tags": "101011100100100101101010100100100100001110111010000001001110011101100010112121111111211222211212121111211221211222221111112121111111211112211111111111111111111111111111111", "positions_angstrom": [[3.781, 1.406, 10.09], [4.858, 1.587, 7.685], [5.003, 6.907, 9.552], [4.294, 5.002, 6.763], [0.735, 3.906, 11.05], [3.296, 2.256, 11.391], [3.709, 8.254, 18.364], [9.667, 4.363, 6.167], [8.791, 8.791, 8.311], [1.248, 7.757, 12.224], [9.619, 6.216, 7.831], [8.195, 3.984, 6.788], [4.715, 7.38, 14.739], [8.882, 0.385, 5.216], [7.023, 5.058, 6.432], [10.071, 3.303, 10.124], [2.601, 3.229, 5.951], [4.304, 3.458, 11.842], [7.651, 2.229, 10.52], [2.325, 1.642, 6.052], [2.126, 6.816, 15.118], [7.65, 1.052, 6.062], [6.416, 9.437, 15.137], [9.894, 7.629, 8.567], [5.452, 8.941, 12.725], [5.708, 5.776, 7.02], [1.197, 8.036, 6.291], [1.104, 5.452, 10.718], [0.794, 8.129, 7.889], [0.125, 5.529, 6.737], [5.677, 8.249, 10.153], [8.999, 10.402, 8.316], [2.305, 1.253, 7.655], [5.119, 10.624, 17.38], [0.942, 1.291, 5.309], [7.701, 0.554, 7.614], [5.988, 5.991, 8.607], [3.509, 1.893, 8.562], [7.26, 10.09, 11.244], [7.353, 7.395, 11.83], [4.503, 5.07, 12.084], [0.524, 9.231, 5.439], [6.462, 8.704, 11.487], [5.104, 8.887, 14.305], [3.469, 5.564, 13.227], [8.339, 3.732, 8.385], [3.588, 6.198, 14.74], [3.242, 3.494, 8.571], [4.696, 9.592, 7.128], [5.389, 7.23, 6.358], [7.774, 2.646, 6.009], [4.857, 0.524, 6.427], [4.173, 8.086, 7.036], [8.05, 4.799, 10.843], [3.883, 7.493, 8.529], [3.593, 0.827, 5.443], [8.478, 3.521, 9.957], [7.692, 8.621, 18.536], [0.344, 6.744, 11.342], [1.544, 5.079, 7.397], [6.196, 0.616, 5.528], [1.088, 10.087, 14.508], [1.949, 2.901, 10.854], [10.063, 7.489, 10.152], [0.556, 6.672, 5.67], [9.28, 0.374, 9.838], [5.967, 5.108, 12.759], [10.387, 0.167, 5.796], [2.803, 8.039, 6.175], [2.924, 4.26, 7.166], [8.301, 0.828, 11.058], [10.269, 0.291, 7.406], [5.605, 3.01, 21.19], [9.1, 1.532, 21.674], [6.666, 4.783, 22.671], [10.122, 6.332, 15.762], [2.391, 6.529, 23.648], [8.13, 6.498, 19.969], [4.048, 5.052, 15.798], [9.328, 4.801, 19.537], [6.983, 9.973, 17.273], [10.521, 10.438, 16.588], [9.498, 1.104, 15.009], [8.573, 10.093, 20.372], [10.076, 1.28, 23.425], [10.358, 6.572, 18.593], [5.218, 8.093, 17.826], [6.665, 1.282, 22.678], [8.862, 3.03, 23.772], [3.721, 8.281, 23.609], [7.554, 6.535, 22.052], [6.689, 1.139, 13.545], [1.576, 4.857, 17.012], [2.392, 10.026, 23.651], [4.657, 8.224, 21.793], [7.555, 3.032, 22.053], [2.166, 2.892, 20.012], [8.86, 6.525, 23.768], [9.02, 8.12, 21.697], [0.461, 3.786, 19.69], [7.666, 1.052, 18.381], [0.857, 8.479, 20.353], [10.078, 4.781, 23.413], [3.15, 10.082, 21.784], [6.632, 6.818, 18.543], [3.717, 1.279, 23.599], [0.64, 3.023, 22.709], [2.889, 6.925, 17.873], [7.555, 10.033, 22.056], [9.054, 4.789, 21.643], [3.351, 6.526, 21.889], [8.86, 10.027, 23.778], [0.639, 6.528, 22.712], [0.639, 10.026, 22.721], [6.664, 8.282, 22.68], [1.352, 4.776, 24.485], [4.575, 4.832, 21.673], [4.716, 1.269, 21.78], [7.024, 2.932, 17.755], [9.485, 8.339, 19.67], [9.776, 2.736, 13.759], [8.603, 4.314, 17.736], [10.077, 8.281, 23.421], [0.926, 3.002, 16.522], [3.719, 4.782, 23.597], [8.64, 9.715, 16.145], [1.299, 2.387, 14.617], [3.155, 2.94, 21.792], [8.944, 9.115, 13.52], [5.703, 6.562, 20.943], [3.876, 4.59, 17.794], [5.646, 10.037, 21.186], [1.351, 1.281, 24.494], [9.434, 1.247, 19.568], [7.882, 6.387, 14.347], [2.848, 9.647, 18.102], [10.243, 1.833, 17.618], [2.39, 3.028, 23.646], [1.35, 8.275, 24.493], [7.637, 6.527, 16.926], [2.054, 9.921, 20.058], [5.744, 5.047, 18.362], [10.204, 9.978, 18.53], [3.47, 4.54, 19.836], [3.709, 8.387, 19.974], [9.047, 1.153, 12.483], [8.093, 3.089, 19.868], [4.411, 5.966, 10.741], [5.895, 2.742, 14.547], [0.318, 3.835, 12.58], [8.074, 10.493, 14.343], [3.812, 9.831, 14.56], [1.951, 0.893, 16.556], [3.581, 1.23, 19.626], [3.087, 1.329, 12.708], [0.714, 8.517, 16.553], [9.821, 3.801, 15.548], [3.936, 1.819, 15.539], [7.824, 5.706, 12.534], [2.571, 0.803, 14.483], [2.532, 2.894, 17.966], [6.813, 4.096, 15.968], [8.137, 3.922, 13.622], [6.957, 1.596, 16.07], [1.012, 6.69, 17.062], [9.756, 6.313, 12.495], [4.968, 2.756, 17.761], [0.988, 1.157, 20.182], [3.677, 1.173, 17.6], [8.396, 5.259, 15.759], [0.3, 7.959, 14.11]]}, "run_times": ["melt and quench of 2 cells with the learned potential PET-MAD, 64 runs (171 atoms): 2,213 to 5,624 s each on 4 vCPUs (AMD EPYC, Intel Xeon).", "r²SCAN relaxation, 128 runs (171 atoms): 453 to 12,162 s each on 16 vCPUs (AMD EPYC, Intel Xeon).", "HSE06 single point, 4 runs (171 atoms): 829 to 1,451 s each on 16 vCPUs (Intel Xeon)."]}